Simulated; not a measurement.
{"material": "amorphous SiO₂/largely crystalline HfO₂ with an oxide layer of 75% Po and 25% Ra", "family": "dipole layers between amorphous silica and largely crystalline hafnia", "design": {"dopant": "Ra", "codopant": "Po", "share": 75}, "added_cations_1e14_per_cm2": {"Po": 5.44, "Ra": 1.81}, "method": "Learned potentials made this structure. NEP89 quenched the two films, and PET-MAD relaxed them, and then, with every mass set to 25 u, melted the middle of the stack at 5000 K, held it at 3200 K for 4.5 ps, cooled it to 1400 K in 9 ps and then to 100 K, and relaxed it. r²SCAN at 500 eV (PAW, Γ point, dipole correction) then relaxed it for up to 12 steps, towards 0.12 eV/Å. Atoms tagged 0 stayed where the potentials put them, and those tagged 2 moved as one body. The undoped stacks' and crystalline oxides' values were calculated beforehand in the DFT code, with the same PAW files. A threshold shift is the vacuum step of a blank, which is the same stack with a layer of HfO₂, less this stack's.", "check_against_measurements": "This method missed its check: for six elements, differences between mean shifts were 0.32 V off, where 0.25 was allowed and predicting no change gives 0.44. That supports a large change's direction, and not its size. The other quantities are unchecked. No measured shift was compared for Po. No measured shift was compared for Ra.", "limits": "There is no silicon channel, gate metal or fixed charge, and the layer was put at the interface by hand. The potentials have no explicit long-range electrostatics. PET-MAD's energies favour large dipoles more than r²SCAN's do, so it probably exaggerates differences between layers. The slab's free faces can set its gap. The melt's height is fixed by an assumed volume for each oxide, which the added thickness mostly repeats.", "note": "This is one small glass. Its step scatters from glass to glass by 0.6 to 1.2 V, depending on the layer, so only the mean of many is a prediction. A state's shares are as the DFT code divides it among the atoms, and another division would give other shares.", "zero_of_the_shifts": "The blank only adds HfO₂ to HfO₂, which should shift nothing, yet its vacuum step lies 0.26 ± 0.05 V from that of the stack with no layer, for an unknown cause. So the zero of these shifts is unsure by about that much, and those from the blank were mostly more negative than the measured ones.", "threshold_shift_of_all_cells_V": {"mean": -1.266, "standard_error": 0.074, "cells": 126, "mean_from_the_stack_with_no_layer": -0.997}, "r2SCAN": {"vacuum_step_hafnia_less_silica_eV": -1.223, "slab_gap_eV": 1.851, "highest_filled_state_shares": {"O": 0.93, "Si": 0.07, "Hf": 0.0, "Po": 0.0, "Ra": 0.0}, "lowest_empty_state_shares": {"O": 0.5, "Si": 0.03, "Hf": 0.02, "Po": 0.44, "Ra": 0.01}, "threshold_shift_V": 0.078, "largest_force_left_eV_per_angstrom": 0.103, "dopants": {"Po": {"effective_coordination_number": 4.06, "oxygen_bond_angstrom": 2.118, "share_of_its_oxygens_on_Si": 0.5, "share_of_its_oxygens_on_Hf": 0.41}, "Ra": {"effective_coordination_number": 6.65, "oxygen_bond_angstrom": 2.705, "share_of_its_oxygens_on_Si": 0.13, "share_of_its_oxygens_on_Hf": 0.87}}, "Si_O_Si_bridges": 41, "oxygens_on_one_Si": 14, "O_O_bonds": 0}, "structure_from_the_learned_potentials": {"cell_angstrom": [10.5, 10.5, 30.0], "elements": "O O O O O O O O O Si O O Si Si O Si Si Si O O O O O O O Si O O O O O Si O O O O O O O O O O Si Si Si O Si O O O Si O O O Si Si O O Si Si Si O Si O Si Si O O Si O Si Si O Hf O O Hf Hf Hf O O Hf Hf O O O O Hf O O O O Hf Hf Hf Hf Hf O O O O Hf Hf O O O Hf O Hf O O O Hf Hf O O Hf O O Hf O Hf O O O Hf Hf O O O O O O Hf O O O O O O O O O O Po Ra Po O Ra O O Po Po O Po O O Po O O O O O O O O", "tags": "0110111011010100010100100010011100100001110011011111110100010000010011112111221212211112112211111122211222221222112122222212122111112212221211111111111111111111111111", "positions_angstrom": [[2.528, 2.356, 7.952], [5.509, 8.894, 10.635], [1.118, 1.492, 12.906], [9.384, 2.866, 5.679], [4.646, 2.085, 13.671], [0.042, 3.937, 12.189], [9.866, 10.344, 14.215], [5.701, 1.542, 8.337], [4.848, 1.947, 10.878], [1.7, 8.784, 9.621], [9.777, 0.232, 5.949], [7.256, 10.009, 17.045], [1.121, 2.605, 8.726], [0.904, 0.128, 13.832], [4.651, 5.591, 5.409], [5.046, 5.304, 8.564], [5.757, 1.38, 6.724], [9.095, 9.031, 9.805], [10.267, 6.33, 7.765], [1.986, 0.167, 15.083], [6.161, 8.542, 8.067], [0.676, 4.146, 8.569], [7.873, 7.887, 9.826], [8.3, 8.687, 6.397], [2.06, 7.514, 8.55], [2.782, 2.344, 6.333], [4.207, 10.383, 12.355], [6.246, 7.569, 5.624], [6.214, 5.723, 7.532], [0.077, 8.486, 10.324], [1.782, 10.208, 9.028], [9.948, 5.371, 11.661], [2.756, 3.814, 5.645], [6.211, 10.37, 6.25], [7.352, 2.128, 10.188], [10.495, 1.789, 7.884], [9.468, 9.701, 8.403], [2.093, 6.323, 6.24], [4.251, 1.66, 6.111], [2.826, 8.498, 10.827], [0.974, 2.26, 10.328], [8.445, 10.156, 10.789], [6.706, 8.83, 6.57], [8.045, 3.649, 6.266], [4.187, 8.942, 11.603], [9.258, 1.782, 11.905], [3.29, 5.213, 6.228], [1.975, 4.917, 17.439], [3.626, 6.631, 16.41], [5.247, 6.568, 9.633], [5.099, 1.257, 12.32], [5.496, 3.984, 9.395], [6.711, 0.911, 12.405], [8.668, 6.117, 12.358], [1.117, 7.121, 7.279], [7.929, 1.106, 11.315], [1.428, 1.684, 5.684], [7.371, 4.934, 5.437], [9.78, 4.975, 8.531], [0.254, 2.362, 11.766], [6.162, 5.963, 5.926], [6.855, 2.518, 6.289], [9.676, 9.382, 6.832], [8.59, 4.231, 7.705], [10.389, 1.69, 6.253], [6.235, 7.931, 9.543], [3.717, 4.89, 7.758], [0.492, 8.458, 6.587], [2.233, 6.495, 17.304], [9.477, 5.247, 10.105], [5.83, 2.424, 9.675], [4.865, 5.559, 16.498], [3.562, 9.12, 24.591], [6.978, 4.801, 18.679], [6.057, 6.234, 15.65], [8.975, 4.576, 19.147], [1.813, 2.719, 24.16], [1.814, 7.968, 24.158], [10.336, 9.578, 19.446], [7.065, 6.679, 24.527], [6.375, 3.131, 19.694], [3.562, 5.304, 23.06], [5.314, 7.967, 24.159], [5.177, 5.562, 18.133], [6.895, 0.332, 20.83], [5.36, 5.192, 12.553], [9.93, 2.619, 16.878], [0.067, 0.054, 23.06], [3.04, 3.816, 12.168], [8.048, 6.651, 18.112], [0.061, 3.87, 24.584], [5.312, 9.434, 22.771], [0.197, 4.152, 18.019], [5.172, 1.682, 20.431], [5.029, 6.758, 20.487], [1.911, 1.472, 20.392], [8.459, 3.58, 15.706], [7.052, 3.75, 17.013], [0.064, 6.68, 24.527], [3.565, 1.43, 24.533], [1.814, 4.184, 22.769], [9.558, 7.07, 16.843], [3.639, 9.374, 19.193], [8.816, 9.438, 22.767], [1.816, 1.457, 22.579], [8.817, 6.709, 22.573], [8.813, 2.717, 24.153], [0.064, 9.122, 24.585], [1.802, 6.661, 20.467], [7.061, 3.868, 24.58], [5.31, 1.455, 22.573], [7.065, 1.428, 24.524], [7.047, 9.728, 19.109], [9.127, 6.592, 20.081], [5.313, 6.706, 22.575], [10.041, 8.918, 17.533], [5.312, 2.718, 24.154], [8.813, 4.187, 22.766], [8.819, 1.458, 22.571], [0.063, 5.303, 23.058], [1.816, 6.706, 22.575], [7.064, 0.052, 23.058], [7.873, 1.663, 15.429], [3.564, 3.871, 24.586], [0.176, 6.353, 18.529], [7.062, 5.304, 23.058], [3.564, 0.053, 23.064], [0.168, 5.45, 20.982], [3.612, 0.18, 20.92], [1.311, 9.099, 13.235], [3.534, 5.488, 20.884], [7.578, 4.37, 14.109], [1.816, 9.432, 22.767], [8.815, 7.97, 24.155], [0.787, 2.805, 19.402], [3.563, 6.679, 24.53], [0.064, 1.429, 24.53], [5.311, 4.185, 22.764], [3.448, 8.052, 20.779], [7.064, 9.12, 24.584], [6.986, 5.866, 20.616], [4.333, 7.808, 12.782], [8.469, 8.552, 19.914], [0.11, 0.412, 20.971], [9.907, 8.109, 12.99], [8.847, 2.399, 20.377], [2.839, 8.7, 15.338], [0.312, 8.001, 20.567], [5.397, 1.474, 16.33], [1.329, 7.418, 16.247], [2.612, 7.347, 18.641], [3.464, 5.933, 12.025], [3.076, 3.549, 14.164], [3.624, 9.463, 17.01], [9.1, 0.377, 16.532], [3.498, 2.625, 20.116], [5.14, 0.384, 18.832], [6.804, 6.139, 13.658], [8.872, 0.44, 18.76], [5.54, 8.327, 19.299], [9.265, 7.497, 14.837], [9.723, 5.083, 16.33], [1.791, 10.343, 19.077], [4.426, 4.099, 15.853], [0.593, 6.463, 12.181], [2.965, 5.646, 13.988]]}, "structure_after_r2SCAN": {"cell_angstrom": [10.5, 10.5, 30.0], "elements": "O O O O O O O O O Si O O Si Si O Si Si Si O O O O O O O Si O O O O O Si O O O O O O O O O O Si Si Si O Si O O O Si O O O Si Si O O Si Si Si O Si O Si Si O O Si O Si Si O Hf O O Hf Hf Hf O O Hf Hf O O O O Hf O O O O Hf Hf Hf Hf Hf O O O O Hf Hf O O O Hf O Hf O O O Hf Hf O O Hf O O Hf O Hf O O O Hf Hf O O O O O O Hf O O O O O O O O O O Po Ra Po O Ra O O Po Po O Po O O Po O O O O O O O O", "tags": "0110111011010100010100100010011100100001110011011111110100010000010011112111221212211112112211111122211222221222112122222212122111112212221211111111111111111111111111", "positions_angstrom": [[2.528, 2.356, 7.952], [5.559, 8.882, 10.632], [1.16, 1.443, 12.855], [9.384, 2.866, 5.679], [4.61, 2.033, 13.614], [0.056, 3.885, 12.218], [9.95, 10.207, 13.995], [5.701, 1.542, 8.337], [4.84, 1.911, 10.852], [1.721, 8.805, 9.588], [9.777, 0.232, 5.949], [7.449, 9.847, 16.747], [1.121, 2.605, 8.726], [1.002, 0.019, 13.684], [4.651, 5.591, 5.409], [5.046, 5.304, 8.564], [5.757, 1.38, 6.724], [9.107, 9.016, 9.791], [10.267, 6.33, 7.765], [2.018, 0.026, 14.975], [6.161, 8.542, 8.067], [0.676, 4.146, 8.569], [7.895, 7.858, 9.811], [8.3, 8.687, 6.397], [2.06, 7.514, 8.55], [2.782, 2.344, 6.333], [4.229, 10.309, 12.345], [6.246, 7.569, 5.624], [6.214, 5.723, 7.532], [0.084, 8.464, 10.296], [1.76, 10.231, 9.031], [10.018, 5.313, 11.631], [2.756, 3.814, 5.645], [6.211, 10.37, 6.25], [7.354, 2.118, 10.187], [10.495, 1.789, 7.884], [9.468, 9.701, 8.403], [2.093, 6.323, 6.24], [4.251, 1.66, 6.111], [2.869, 8.474, 10.756], [0.982, 2.261, 10.317], [8.454, 10.13, 10.788], [6.706, 8.83, 6.57], [8.045, 3.649, 6.266], [4.21, 8.881, 11.561], [9.271, 1.75, 11.891], [3.29, 5.213, 6.228], [2.18, 4.751, 16.932], [3.875, 6.558, 16.155], [5.263, 6.564, 9.629], [5.085, 1.21, 12.286], [5.491, 3.982, 9.4], [6.701, 0.874, 12.372], [8.772, 6.106, 12.307], [1.117, 7.121, 7.279], [7.93, 1.086, 11.307], [1.428, 1.684, 5.684], [7.371, 4.934, 5.437], [9.78, 4.975, 8.531], [0.274, 2.323, 11.754], [6.162, 5.963, 5.926], [6.855, 2.518, 6.289], [9.676, 9.382, 6.832], [8.59, 4.231, 7.705], [10.389, 1.69, 6.253], [6.258, 7.919, 9.532], [3.717, 4.89, 7.758], [0.492, 8.458, 6.587], [2.439, 6.344, 16.987], [9.478, 5.181, 10.102], [5.829, 2.418, 9.673], [5.112, 5.501, 16.283], [3.813, 8.94, 24.285], [7.242, 4.609, 18.398], [6.32, 6.177, 15.449], [9.234, 4.43, 18.804], [2.064, 2.539, 23.855], [2.064, 7.788, 23.853], [10.584, 9.417, 19.141], [7.316, 6.499, 24.222], [6.603, 2.951, 19.357], [3.813, 5.124, 22.755], [5.564, 7.787, 23.854], [5.427, 5.44, 17.902], [7.134, 0.142, 20.54], [5.33, 5.074, 12.448], [10.12, 2.454, 16.536], [0.317, -0.126, 22.754], [3.012, 3.75, 12.166], [8.291, 6.516, 17.853], [0.312, 3.69, 24.279], [5.563, 9.254, 22.466], [0.418, 3.975, 17.662], [5.435, 1.507, 20.152], [5.273, 6.569, 20.175], [2.168, 1.302, 20.074], [8.639, 3.43, 15.36], [7.262, 3.648, 16.678], [0.315, 6.5, 24.221], [3.815, 1.25, 24.228], [2.064, 4.003, 22.463], [9.786, 6.908, 16.595], [3.903, 9.208, 18.922], [9.066, 9.258, 22.462], [2.066, 1.277, 22.273], [9.067, 6.529, 22.267], [9.064, 2.537, 23.848], [0.315, 8.942, 24.279], [2.051, 6.471, 20.174], [7.311, 3.688, 24.274], [5.561, 1.275, 22.267], [7.315, 1.248, 24.218], [7.287, 9.553, 18.82], [9.358, 6.427, 19.83], [5.564, 6.526, 22.27], [10.25, 8.778, 17.216], [5.562, 2.538, 23.848], [9.063, 4.007, 22.46], [9.07, 1.278, 22.266], [0.313, 5.123, 22.753], [2.066, 6.525, 22.27], [7.314, -0.128, 22.752], [8.055, 1.521, 15.142], [3.814, 3.691, 24.281], [0.472, 6.155, 18.169], [7.313, 5.124, 22.753], [3.814, -0.127, 22.759], [0.418, 5.272, 20.664], [3.853, 0.003, 20.61], [1.423, 9.041, 13.022], [3.779, 5.309, 20.579], [7.625, 4.236, 13.811], [2.067, 9.252, 22.461], [9.065, 7.79, 23.85], [1.104, 2.632, 18.99], [3.814, 6.498, 24.225], [0.314, 1.249, 24.225], [5.562, 4.005, 22.459], [3.7, 7.868, 20.479], [7.314, 8.94, 24.278], [7.249, 5.685, 20.33], [4.344, 7.711, 12.701], [8.723, 8.386, 19.631], [0.387, 0.234, 20.655], [10.032, 8.06, 12.825], [9.121, 2.225, 20.078], [3.021, 8.642, 15.136], [0.557, 7.814, 20.221], [5.596, 1.363, 16.156], [1.565, 7.336, 15.967], [2.858, 7.137, 18.348], [3.463, 5.816, 11.962], [3.137, 3.539, 14.171], [3.884, 9.366, 16.744], [9.267, 0.224, 16.258], [3.759, 2.458, 19.87], [5.403, 0.203, 18.564], [6.858, 6.006, 13.443], [9.1, 0.258, 18.451], [5.79, 8.15, 19.01], [9.436, 7.458, 14.649], [9.904, 4.936, 15.956], [2.047, 10.17, 18.753], [4.675, 4.07, 15.566], [0.705, 6.391, 12.053], [2.947, 5.626, 13.902]]}, "run_times": ["melt and quench of 2 cells with the learned potential PET-MAD, 64 runs (166 atoms): 2,063 to 6,003 s each on 4 vCPUs (AMD EPYC, Intel Xeon).", "r²SCAN relaxation, 128 runs (166 atoms): 557 to 3,109 s each on 16 vCPUs (AMD EPYC, Intel Xeon).", "HSE06 single point, 4 runs (166 atoms): 847 to 1,569 s each on 16 vCPUs (AMD EPYC, Intel Xeon)."]}